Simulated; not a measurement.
{"formula": "NaMg3(HAsO4)2(AsO4)", "space_group": "C2/c", "property": "Bader charges", "method": {"name": "r²SCAN, with Bader's analysis of the density", "program": "our DFT code", "known_error": "In our tests on over 100 crystals, our DFT code's and VASP's mean charges of an element differed by 0.01 e in the median, and by about 0.3 e at most, in perchlorates, where our DFT code's match a calculation with all the electrons."}, "notes": ["Sites are numbered by element in the order of the structure's list, and are given only where an element's atoms differ by 0.05 e or more.", "A Bader charge is not an oxidation state: in a salt it's usually smaller, and in an alloy it also counts how the atoms share the space.", "Our own script averages the atoms' charges, and gives any maximum of the density on a bond between two like atoms of a non-metal or metalloid to those atoms.", "The remaining notes are on the crystal's structure and ground state.", "The gap in r²SCAN is typically 20 to 30% too narrow, by our tests."], "structure": {"cell": {"a": 11.958, "b": 12.318, "c": 6.752, "beta": 112.6}, "sites": [["Na", "4e", 0, 0.0275, 0.25], ["Mg", "4e", 0, 0.7233, 0.25], ["Mg", "8f", 0.2079, 0.1609, 0.6184], ["H", "8f", 0.1131, 0.5082, 0.305], ["As", "4e", 0, 0.3134, 0.25], ["As", "8f", 0.218, 0.1149, 0.1113], ["O", "8f", 0.0346, 0.2351, 0.4733], ["O", "8f", 0.1172, 0.3958, 0.2714], ["O", "8f", 0.1292, 0.4071, 0.8343], ["O", "8f", 0.1477, 0.0045, 0.5917], ["O", "8f", 0.155, 0.1789, 0.8744], ["O", "8f", 0.2124, 0.1862, 0.3175]], "relaxed_in": "r²SCAN", "starting_structure": "a calculated one from the Materials Cloud three-dimensional crystals database, as copied in the data set Massive Atomic Diversity"}, "values": {"mean_charges_e": {"Na": 0.89, "Mg": 1.78, "H": 0.66, "As": 2.86, "O": -1.34}, "charges_of_unlike_sites_e": {"O1": -1.37, "O2": -1.32, "O3": -1.3, "O4": -1.35, "O5": -1.37, "O6": -1.37}, "mean_basin_volumes_Å3": {"Na": 8.6, "Mg": 4.7, "H": 1.3, "As": 7.4, "O": 15.2}}, "ground_state": {"method": "r²SCAN", "program": "our DFT code", "energy_above_hull_meV_per_atom": 0, "magnetic_order": "none"}, "run_times": {"this_property": ["Our DFT code, r²SCAN single point with Bader charges (42 atoms, 90 k-points): 19 s on 16 vCPUs (AMD EPYC)."]}}